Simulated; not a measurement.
{"formula": "NaBF4", "space_group": "Cmcm", "property": "relaxed structure and ground state", "method": {"name": "r²SCANh", "program": "dft", "in_general": "The crystal is relaxed with density functional theory in a plane-wave PAW code, using r²SCANh, a hybrid of r²SCAN with a tenth of exact exchange, with spin. DFT starts from a learned potential's guess (PET-MAD or PET-OMat) where that lies near the starting structure, and from the starting structure too where the guess goes far. A few collinear magnetic orders are tried wherever a moment survives, and the relaxation keeps the starting symmetry unless such an order lowers it. All this is at 0 K, for perfectly ordered crystals, without zero-point energy, spin–orbit coupling, a Hubbard U or long-range dispersion forces. Here r²SCAN relaxes each crystal first and searches its magnetic orders. r²SCANh then relaxes it again on a coarser k-mesh, and its energy is corrected to the usual mesh by the change that r²SCAN shows between the two. That leaves an error of about 2 meV per atom in an insulator, and up to 20 in a metal. Where both functionals give a crystal no moments and a gap of over 0.15 eV, and r²SCAN shows that the coarser mesh displaces its structure, that is corrected in the same way."}, "structure": {"cell": {"a": 6.762, "b": 6.076, "c": 6.756}, "sites": [["Na", "4c", 0, 0.148, 0.25], ["B", "4c", 0, 0.652, 0.25], ["F", "8f", 0, 0.2128, 0.5826], ["F", "8g", 0.1677, 0.5182, 0.25]], "relaxed_in": "r²SCANh", "starting_structure": "a measured one from the Crystallography Open Database", "before_relaxation": {"space_group": "Cmcm", "cell": {"a": 6.837, "b": 6.262, "c": 6.792}, "sites": [["Na", "4c", 0, 0.1552, 0.25], ["B", "4c", 0, 0.6608, 0.25], ["F", "8f", 0, 0.208, 0.5846], ["F", "8g", 0.1644, 0.5312, 0.25]]}}, "values": {"volume_Å3_per_atom": 11.57, "density_g_per_cm3": 2.63, "formation_energy_eV_per_atom": -3.218, "band_gap_eV": 10.24, "least_direct_gap_eV": 10.5, "magnetic_order": "none"}, "measured": ["Measured at an unlisted temperature: a = 6.837 Å, b = 6.262 Å and c = 6.792 Å (Brunton, Acta Crystallographica B, 1968; COD 9007507). The relaxed volume is 4.5% smaller. In the measured cell, the relaxed fractional coordinates put every atom within 0.09 Å of its measured place."], "notes_on_the_results": {"notes": ["Relaxed NaBF₄: space group Cmcm, 12 atoms in the primitive cell, 11.57 Å³ per atom, 2.63 g/cm³", "Neighbours: Na has 8 F at 2.28 to 2.52 Å. B has 4 F at 1.40 Å. F1 has 1 B at 1.40 Å and 2 Na at 2.28 and 2.47 Å. F2 has 1 B at 1.40 Å and 2 Na at 2.38 and 2.52 Å. The shortest Na–Na distance is 3.83 Å.", "Formation energy: −3.218 eV per atom, from bcc Na (space group Im-3m), α-rhombohedral B (space group R-3m) and F₂ molecules.", "Magnetism: no moments.", "r²SCAN had relaxed the crystal to 11.62 Å³ per atom.", "Band gap (r²SCANh): 10.24 eV, indirect, from the zone-boundary point k = (1, 0, 0) to Γ. The least direct gap is 10.50 eV, at Γ. On this structure r²SCAN's gap is 9.14 eV, and its least direct gap is 9.40 eV. Here k is in the reciprocal axes of the conventional cell."]}, "run_times": {"this_calculation": ["r²SCAN single point, 4 runs (12 atoms): from 7 s (72 k-points, spin-polarised) to 17 s (256 k-points) on 4 vCPUs, summing to 44 s.", "r²SCAN relaxation (12 atoms, 72 k-points, 6 steps): 10 s on 4 vCPUs (AMD EPYC).", "r²SCANh relaxation (12 atoms, 32 k-points, 5 steps): 17 s on 16 vCPUs (AMD EPYC).", "r²SCAN single point with band energies, 2 runs (12 atoms, 72 k-points): 6 s (bands at 16 k-points) and 11 s (bands at 100 k-points) on 4 vCPUs (Intel Xeon).", "r²SCANh single point with band energies (12 atoms, 32 k-points, bands at 1 k-point): 14 s on 16 vCPUs (Intel Xeon).", "Together these used 13 vCPU-minutes."]}}